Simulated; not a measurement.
{"formula": "Sr5Zr3F22", "space_group": "P2_12_12", "property": "dielectric response", "method": {"name": "r²SCAN perturbation theory, at 0 K", "program": "dft", "known_error": "In our tests against measurements, in r²SCAN, electronic permittivities under 5, in transition metals' compounds, were typically 10% off (4 crystals), and static ones under 20 were 4% off (85, mostly measured at room temperature)."}, "notes": ["The indices and the reflectance, at normal incidence, hold well below the gap and above the vibrations, and the polarisability is by Clausius and Mossotti's relation. A single permittivity is a mean over directions, and the single index and the reflectance follow from the mean electronic permittivity. The principal indices are listed lowest first, and the birefringence is their spread.", "Tensors have x along a and y in the plane of a and b, and a Born tensor is that of the atom at its site's listed position, with a row for each direction of the field. An element's sites are numbered in the structure's order.", "The listed frequencies are harmonic, at Γ and transverse, with each degenerate set given once. Stability away from Γ wasn't calculated.", "The static permittivity is for a cell that keeps its shape, so it leaves out any part from a piezoelectric strain.", "The remaining notes are on the crystal's structure and ground state.", "The gap of a halide in r²SCAN is typically 25 to 35% too narrow, by our tests."], "structure": {"cell": {"a": 7.643, "b": 10.334, "c": 10.256}, "sites": [["Sr", "2a", 0, 0, 0.0216], ["Sr", "2a", 0, 0, 0.461], ["Sr", "2b", 0, 0.5, 0.9371], ["Sr", "4c", 0.2358, 0.7058, 0.2529], ["Zr", "2b", 0, 0.5, 0.5386], ["Zr", "4c", 0.2463, 0.788, 0.7751], ["F", "4c", 0.0112, 0.7987, 0.8759], ["F", "4c", 0.0281, 0.3425, 0.1237], ["F", "4c", 0.0639, 0.158, 0.2923], ["F", "4c", 0.0672, 0.8471, 0.635], ["F", "4c", 0.088, 0.3895, 0.3702], ["F", "4c", 0.0906, 0.6104, 0.7073], ["F", "4c", 0.2121, 0.3916, 0.6005], ["F", "4c", 0.2139, 0.6069, 0.4735], ["F", "4c", 0.2163, 0.9832, 0.8313], ["F", "4c", 0.2369, 0.8873, 0.1143], ["F", "4c", 0.2409, 0.1541, 0.0737]], "relaxed_in": "r²SCAN", "starting_structure": "a measured one from the Crystallography Open Database"}, "values": {"static_permittivity": 10.4, "electronic_permittivity": 2.42, "ionic_permittivity": 7.94, "refractive_index": 1.56, "principal_refractive_indices": [1.542, 1.553, 1.577], "birefringence": 0.035, "reflectance_below_the_gap": 0.047, "electronic_polarisability_Å3_per_formula_unit": 31.1, "static_permittivity_tensor": [[10.7, 0, 0], [0, 9.76, 0], [0, 0, 10.6]], "electronic_permittivity_tensor": [[2.49, 0, 0], [0, 2.41, 0], [0, 0, 2.38]], "born_charges_e": [{"site": "Sr1", "mean": 2.53, "tensor": [[2.65, -0.16, 0], [-0.07, 2.5, 0], [0, 0, 2.43]]}, {"site": "Sr2", "mean": 2.56, "tensor": [[2.78, 0, 0], [0, 2.43, 0], [0, 0, 2.48]]}, {"site": "Sr3", "mean": 2.53, "tensor": [[2.56, -0.12, 0], [-0.02, 2.53, 0], [0, 0, 2.52]]}, {"site": "Sr4", "mean": 2.54, "tensor": [[2.63, 0.12, -0.02], [0.06, 2.62, -0.1], [-0.03, -0.06, 2.38]]}, {"site": "Zr1", "mean": 4.79, "tensor": [[5.04, -0.06, 0], [-0.06, 4.45, 0], [0, 0, 4.89]]}, {"site": "Zr2", "mean": 4.73, "tensor": [[4.97, -0.01, 0.01], [-0.03, 4.79, -0.19], [0, 0.01, 4.43]]}, {"site": "F1", "mean": -1.21, "tensor": [[-1.64, 0.07, 0.28], [0.07, -0.91, -0.16], [0.32, -0.18, -1.07]]}, {"site": "F2", "mean": -1.22, "tensor": [[-1.59, 0.2, -0.27], [0.17, -0.88, 0.27], [-0.31, 0.32, -1.2]]}, {"site": "F3", "mean": -1.23, "tensor": [[-1.34, -0.4, 0.25], [-0.42, -1.32, 0.37], [0.26, 0.38, -1.02]]}, {"site": "F4", "mean": -1.2, "tensor": [[-1.29, 0.23, -0.45], [0.23, -0.96, 0.38], [-0.47, 0.36, -1.33]]}, {"site": "F5", "mean": -1.27, "tensor": [[-1.08, 0.36, 0.53], [0.38, -1.11, -0.69], [0.53, -0.64, -1.6]]}, {"site": "F6", "mean": -1.26, "tensor": [[-0.95, -0.46, -0.31], [-0.49, -1.43, -0.54], [-0.31, -0.52, -1.41]]}, {"site": "F7", "mean": -1.22, "tensor": [[-1.53, 0.38, -0.23], [0.4, -1.21, 0.33], [-0.22, 0.35, -0.91]]}, {"site": "F8", "mean": -1.2, "tensor": [[-1.51, -0.31, 0.24], [-0.33, -1.03, 0.3], [0.21, 0.25, -1.05]]}, {"site": "F9", "mean": -1.22, "tensor": [[-0.84, 0.1, 0.15], [0.08, -1.82, -0.17], [0.14, -0.21, -0.98]]}, {"site": "F10", "mean": -1.24, "tensor": [[-1.36, -0.02, -0.07], [-0.02, -1.27, 0.34], [-0.09, 0.31, -1.09]]}, {"site": "F11", "mean": -1.23, "tensor": [[-0.97, -0.04, -0.09], [-0.04, -1.41, -0.57], [-0.1, -0.57, -1.31]]}], "infrared_active_frequencies_cm-1": [48, 56, 57, 61, 68, 72, 74, 78, 82, 86, 92, 96, 97, 102, 104, 105, 109, 111, 112, 115, 116, 118, 122, 125, 128, 132, 135, 137, 137, 138, 141, 145, 146, 150, 153, 154, 158, 165, 165, 168, 170, 172, 174, 179, 182, 184, 187, 193, 195, 196, 197, 202, 208, 209, 212, 214, 216, 220, 225, 226, 226, 232, 234, 236, 236, 243, 253, 262, 263, 264, 267, 269, 272, 281, 287, 287, 295, 298, 303, 304, 309, 310, 311, 314, 314, 315, 318, 326, 327, 328, 333, 334, 335, 341, 341, 342, 343, 350, 350, 350, 354, 362, 364, 366, 369, 374, 375, 377, 382, 385, 390, 390, 395, 397, 401, 404, 407, 415, 418, 430, 430, 438, 449, 450, 453, 454, 464, 469, 475, 513, 540, 542, 545, 551], "permittivity_that_each_adds": [0.04, 0.25, 0.11, 0.07, 0.26, 0.01, 0.04, 0.16, 0.54, 0.12, 0.01, 0.16, 0.01, 0.04, 0.01, 0.06, 0.01, 0.06, 0.02, 0.0, 0.25, 0.07, 0.21, 0.12, 0.08, 0.06, 0.17, 0.25, 0.1, 0.01, 0.22, 0.33, 0.02, 0.01, 0.22, 0.09, 0.0, 0.01, 0.05, 0.04, 0.06, 0.13, 0.01, 0.02, 0.3, 0.26, 0.0, 0.0, 0.12, 0.0, 0.0, 0.05, 0.0, 0.04, 0.0, 0.08, 0.04, 0.06, 0.03, 0.0, 0.07, 0.0, 0.22, 0.06, 0.01, 0.0, 0.14, 0.04, 0.01, 0.07, 0.03, 0.02, 0.01, 0.26, 0.01, 0.0, 0.0, 0.01, 0.16, 0.01, 0.04, 0.04, 0.02, 0.01, 0.0, 0.0, 0.02, 0.0, 0.06, 0.0, 0.01, 0.01, 0.0, 0.01, 0.06, 0.0, 0.0, 0.01, 0.0, 0.0, 0.02, 0.02, 0.01, 0.03, 0.0, 0.0, 0.14, 0.0, 0.0, 0.01, 0.04, 0.0, 0.0, 0.05, 0.0, 0.16, 0.02, 0.01, 0.11, 0.06, 0.01, 0.23, 0.0, 0.03, 0.05, 0.02, 0.0, 0.01, 0.0, 0.0, 0.0, 0.0, 0.0, 0.0], "other_optical_frequencies_cm-1": [64, 79, 89, 92, 108, 110, 122, 127, 130, 140, 144, 154, 172, 185, 193, 200, 207, 209, 230, 233, 258, 270, 284, 295, 299, 309, 313, 318, 335, 341, 351, 361, 367, 381, 394, 399, 405, 417, 430, 456, 494, 532, 553], "highest_polar_longitudinal_frequency_cm-1": 558}, "ground_state": {"method": "r²SCAN", "program": "dft", "energy_above_hull_meV_per_atom": 0, "magnetic_order": "none"}, "notes_on_the_results": {"notes": ["Of the 7.94 that the ions add to the mean permittivity, 0.54 comes from the vibration at 82 cm⁻¹ (kinetic energy 65% F, 24% Sr and 10% Zr). The lowest vibration that adds 0.1 or more is at 56 cm⁻¹ (48% F, 40% Sr and 12% Zr), and adds 0.25. The polar vibrations' mean frequency, weighted by what each adds and taken over inverse squares, is 121 cm⁻¹.", "The lowest optical vibration's kinetic energy is 49% F, 35% Sr and 16% Zr, and the highest one's 99% F."]}, "run_times": {"this_property": ["r²SCAN DFPT Γ-point phonons, permittivity and Born charges with their ground state (60 atoms, 3×3×3 k-mesh, further k-points of its own for the field's response): 20 min on 16 vCPUs (Intel Xeon)."]}}